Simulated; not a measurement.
{"formula": "LaGe3N5", "space_group": "P2_12_12_1", "property": "relaxed structure and formation energy", "method": {"name": "r²SCAN", "program": "dft", "known_error": "On compounds other than oxides and halides in our tests, it missed measured formation enthalpies by 0.06 eV per atom and volumes by 1.6% on average. Its competing phases and elements may have used any of our builds. Put on one zero, their energies agreed within 0.13 meV per atom in nine of ten, but about one magnetic run in fifty ended in another state."}, "notes": ["A learned potential took the relaxation's first steps, and DFT finished it. No distortion of lower symmetry was looked for, except any that an order of spins or orbitals brings, so the crystal may be unstable against one.", "The hull is built from a list of measured and predicted phases of these elements, in the same method. Most of those were relaxed by a learned potential and then loosely by DFT, which in a few left the potential's cell as it was.", "A label such as Ge1 counts that element's sites, in the structure's order.", "The formation energy is relative to double hcp La, diamond Ge and N₂ molecules.", "Our list of phases has no other structure of this formula, so none was compared.", "The gap in r²SCAN is typically 20 to 30% too narrow, by our tests."], "values": {"formation_energy_eV_per_atom": -0.566, "energy_above_hull_meV_per_atom": 0, "cohesive_energy_eV_per_atom": 4.96, "band_gap_eV": 3.1, "gap_is_direct": true, "least_direct_gap_eV": 3.1, "density_g_per_cm3": 5.84, "volume_Å3_per_atom": 13.48, "magnetic_order": "none", "dimensions_of_bonding": 3, "is_polar": false, "nearest_neighbours_Å": {"Ge–N": 1.79, "La–N": 2.45}, "neighbours": {"La": "9 N at 2.45 to 3.47 Å and 5 Ge at 3.34 to 3.50 Å [2 more N at 4.06 to 4.11 Å]", "Ge1 and Ge3": "4 N at 1.79 to 1.89 Å [GeN₄ tetrahedron, angles 92 to 122°]", "Ge2": "4 N (2 at 1.81, 1 at 1.84 and 1 at 1.90 Å), 4 Ge at 3.04 to 3.21 Å and 1 La at 3.34 Å [GeN₄ tetrahedron, angles 100 to 117°]", "N1": "2 Ge at 1.79 and 1.81 Å (146° apart) and 2 La at 2.50 and 3.11 Å", "N2": "2 Ge at 1.81 and 1.83 Å (113° apart) and 2 La at 2.45 and 2.81 Å", "N3": "2 Ge at 1.81 and 1.84 Å (120° apart) and 2 La at 2.64 and 2.89 Å", "N4": "3 Ge (1 at 1.87, 1 at 1.89 and 1 at 1.90 Å) and 2 La at 3.01 and 3.47 Å", "N5": "3 Ge (1 at 1.85, 1 at 1.87 and 1 at 1.89 Å) and 1 La at 2.84 Å"}, "lowest_mixture_of_other_formulas": [{"formula": "La3Ge6N11", "space_group": "P4bm", "share_of_atoms": 0.741, "formation_energy_eV_per_atom": -0.705, "structure_is_by_analogy": true}, {"formula": "Ge3N4", "space_group": "P6_3/m", "share_of_atoms": 0.259, "formation_energy_eV_per_atom": -0.164, "structure_is_from": "the Materials Project"}], "energy_above_that_mixture_meV_per_atom": -1}, "structure": {"cell": {"a": 4.995, "b": 8.23, "c": 11.803}, "sites": [["La", "4a", 0.0061, 0.0539, 0.179], ["Ge", "4a", 0.0023, 0.2911, 0.5831], ["Ge", "4a", 0.028, 0.1629, 0.8352], ["Ge", "4a", 0.0403, 0.4634, 0.0383], ["N", "4a", 0.0739, 0.3543, 0.9074], ["N", "4a", 0.1724, 0.3801, 0.1703], ["N", "4a", 0.1926, 0.2073, 0.6996], ["N", "4a", 0.202, 0.9804, 0.9012], ["N", "4a", 0.2332, 0.6435, 0.9813]], "relaxed_in": "r²SCAN", "before_relaxation": {"source": "a guess, made by putting other elements into another crystal's structure, and relaxing or resizing it with learned potentials", "space_group": "P2_12_12_1", "cell": {"a": 4.996, "b": 8.215, "c": 11.783}, "sites": [["La", "4a", 0.0052, 0.0544, 0.177], ["Ge", "4a", 0.0058, 0.2912, 0.5834], ["Ge", "4a", 0.025, 0.1623, 0.8352], ["Ge", "4a", 0.0358, 0.4637, 0.0388], ["N", "4a", 0.0646, 0.3542, 0.9076], ["N", "4a", 0.1704, 0.3816, 0.1711], ["N", "4a", 0.1928, 0.2062, 0.7004], ["N", "4a", 0.1978, 0.9807, 0.9019], ["N", "4a", 0.2285, 0.644, 0.9822]]}}, "notes_on_the_results": {"notes": ["Through its 9 N, La shares edges with 2 La and 7 Ge, and corners with 4 La and 7 Ge. Through its 4 N, Ge1 shares an edge with 1 La, and corners with 4 La and 7 Ge (Ge–N–Ge 110 to 131°). Through its 4 N, Ge2 shares edges with 3 La, and corners with 2 La and 5 Ge (Ge–N–Ge 112 to 146°). Through its 4 N, Ge3 shares edges with 3 La, and corners with 1 La and 6 Ge (Ge–N–Ge 110 to 146°).", "The relaxed crystal is itself among the listed phases, one built by analogy with a form of LaSi₃N₅.", "No moments survive from a start with parallel spins.", "The band gap is direct, at Γ."]}, "run_times": {"relaxation_and_ground_state": ["The learned potential PET-MAD, first guess at the structure, which DFT may not use (36 atoms): 16 s on 4 vCPUs (AMD EPYC).", "r²SCAN single point, 2 runs (36 atoms): 20 s (24 k-points, spin-polarised) and 22 s (96 k-points) on 16 vCPUs (AMD EPYC).", "r²SCAN relaxation (36 atoms, 24 k-points, 6 steps): 29 s on 16 vCPUs (AMD EPYC).", "r²SCAN single point with band energies (36 atoms, 24 k-points, bands at 57 k-points): 34 s on 16 vCPUs (AMD EPYC).", "r²SCAN single point with band energies (36 atoms, 24 k-points, bands at 4 k-points): 37 s on 4 vCPUs (AMD EPYC).", "Together these used 32 vCPU-minutes."]}}